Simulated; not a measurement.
{"formula": "C7H9Cl3GaN", "space_group": "P-1", "property": "orbital make-up of the electronic states", "method": {"name": "r²SCAN+rVV10, with Löwdin's projections of the states", "program": "our DFT code", "known_error": "In our tests on 61 crystals, our DFT code and VASP agreed within 0.05 eV on a centre and 1 point on a share nine times in ten, but another choice of orbitals often changes a share by 10 to 60% of itself, and typically moves a centre by 0.1 eV, or by 0.3 for an early metal's d and 0.7 for a metal's p."}, "notes": ["Our DFT code projects the states on free atoms' orbitals, made orthogonal by Löwdin's method, and our own script averages over energy, so counts and shares are approximate.", "A shell's centre is the mean energy of the middle 80% of its filled states, over all its element's atoms, and its marks are the means around their 10% and 90% points. Its count includes its share of the bonds, so a formally empty shell has one too.", "Energies are from the valence-band top, and states are counted down to −12 eV, or −17 for Ga 4s. A shell may have gaps between its marks, so its centre is a mean and needn't be a level. Weight in a distant band can pull a mark far out, and the centre too.", "The shares of the highest filled and the lowest empty state are means over any states that are degenerate with them. Those within 0.3 eV can differ, since a flatter band nearby can outweigh that state.", "The rest of the states lies in shells that aren't named, such as most elements' outer s, or in no orbital, as between the atoms.", "The remaining notes are on the crystal's structure and ground state.", "In a crystal of molecules, the gap in r²SCAN+rVV10 was typically 35 to 45% narrower than by G₀W₀ in our tests."], "caution": "Some of these results are doubtful; see the notes after them.", "structure": {"cell": {"a": 6.82, "b": 9.08, "c": 9.377, "alpha": 89.23, "beta": 71.87, "gamma": 71.37}, "sites": [["N", "2i", 0.1293, 0.122, 0.2417], ["H", "2i", 0.0608, 0.5534, 0.3028], ["H", "2i", 0.1018, 0.8121, 0.8681], ["H", "2i", 0.1531, 0.3984, 0.8876], ["H", "2i", 0.2513, 0.5468, 0.9282], ["H", "2i", 0.3613, 0.4417, 0.7491], ["H", "2i", 0.3234, 0.4841, 0.4392], ["H", "2i", 0.3495, 0.3056, 0.5242], ["H", "2i", 0.3554, 0.0714, 0.3548], ["H", "2i", 0.4609, 0.6897, 0.6503], ["Ga", "2i", 0.153, 0.9013, 0.2221], ["C", "2i", 0.012, 0.7699, 0.8105], ["C", "2i", 0.0441, 0.612, 0.7897], ["C", "2i", 0.0803, 0.4308, 0.2853], ["C", "2i", 0.2099, 0.4941, 0.8427], ["C", "2i", 0.228, 0.3193, 0.3381], ["C", "2i", 0.2463, 0.1641, 0.3144], ["C", "2i", 0.3664, 0.3584, 0.4176], ["Cl", "2i", 0.1647, 0.1028, 0.7744], ["Cl", "2i", 0.2402, 0.8024, 0.4145], ["Cl", "2i", 0.4083, 0.7882, 0.0147]], "relaxed_in": "r²SCAN+rVV10", "starting_structure": "a measured one from the Crystallography Open Database"}, "values": {"filled_shells": {"N 2p": {"electrons_per_atom": 3.3, "centre_eV": -4.49, "lower_mark_eV": -8.2, "upper_mark_eV": -1.2}, "H 1s": {"electrons_per_atom": 0.7, "centre_eV": -4.73, "lower_mark_eV": -10.2, "upper_mark_eV": -2.1}, "Ga 4s": {"electrons_per_atom": 0.8, "centre_eV": -7.79, "lower_mark_eV": -14.7, "upper_mark_eV": -4.0}, "Ga 4p": {"electrons_per_atom": 0.9, "centre_eV": -2.81, "lower_mark_eV": -5.3, "upper_mark_eV": -1.9}, "C 2p": {"electrons_per_atom": 2.9, "centre_eV": -4.14, "lower_mark_eV": -8.7, "upper_mark_eV": -0.7}, "Cl 3p": {"electrons_per_atom": 5.4, "centre_eV": -1.49, "lower_mark_eV": -3.4, "upper_mark_eV": -0.8}}, "shares_within_0.3_eV_of_the_valence_band_top_percent": {"C 2p": 82, "Cl 3p": 11, "H 1s": 7, "the rest": 1}, "shares_within_0.3_eV_of_the_conduction_band_bottom_percent": {"C 2p": 69, "N 2p": 22, "H 1s": 1, "Ga 4p": 1, "Cl 3p": 1, "the rest": 5}, "shares_of_the_highest_filled_state_percent": {"C 2p": 86, "Cl 3p": 6, "H 1s": 6, "the rest": 1}, "shares_of_the_lowest_empty_state_percent": {"C 2p": 68, "N 2p": 22, "H 1s": 2, "Cl 3p": 1, "Ga 4p": 1, "Ga 4s": 1, "the rest": 5}}, "ground_state": {"method": "r²SCAN+rVV10", "program": "our DFT code", "energy_above_hull_meV_per_atom": 104, "magnetic_order": "none"}, "notes_on_the_results": {"notes": ["What a shell has below the lowest energy that is counted, as in the 2s bands of N, O and F, is left out, so its count can be short. That limit may run through a band here, so the marks and centres of H 1s may depend on it.", "The remaining notes are on the crystal's structure and ground state.", "Its volume ends 6% smaller than in the measured structure from which it began. The calculation leaves out thermal and zero-point expansion."]}, "run_times": {"this_property": ["Our DFT code, r²SCAN+rVV10 single point with density of states (42 atoms, 36 k-points, 441-point k-mesh for the density of states): 89 s on 16 vCPUs (AMD EPYC)."]}}